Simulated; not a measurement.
{"formula": "CaCrO(AsO4)", "space_group": "P2_12_12_1", "property": "Bader charges", "method": {"name": "r²SCAN+U (U = 1 eV on Cr), with Bader's analysis of the density", "program": "our DFT code", "known_error": "In our tests on over 100 crystals, our DFT code's and VASP's mean charges of an element differed by 0.01 e in the median, and by about 0.3 e at most, in perchlorates, where our DFT code's match a calculation with all the electrons."}, "notes": ["A Bader charge is not an oxidation state: in a salt it's usually smaller, and in an alloy it also counts how the atoms share the space.", "Our own script averages the atoms' charges, and gives any maximum of the density on a bond between two like atoms of a non-metal or metalloid to those atoms.", "The remaining notes are on the crystal's structure and ground state.", "In our tests on oxides, the gap in r²SCAN with a U missed measured ones by 0.5 eV on average, and was about as often too wide as too narrow.", "r²SCAN+U can choose the wrong magnetic order, or give one to a crystal that really has none."], "caution": "The crystal's structure or ground state is in some doubt; see the notes after the results.", "structure": {"cell": {"a": 5.898, "b": 7.33, "c": 8.861}, "sites": [["Ca", "4a", 0.0201, 0.2214, 0.164], ["Cr", "4a", 0.2473, 0.2543, 0.5039], ["As", "4a", 0.0151, 0.5723, 0.7174], ["O", "4a", 0.0032, 0.1241, 0.4058], ["O", "4a", 0.0066, 0.8833, 0.8956], ["O", "4a", 0.0752, 0.7384, 0.5936], ["O", "4a", 0.2387, 0.0946, 0.6943], ["O", "4a", 0.2473, 0.5594, 0.8307]], "relaxed_in": "r²SCAN+U (U = 1 eV on Cr)", "starting_structure": "a calculated one from the Materials Project"}, "values": {"mean_charges_e": {"Ca": 1.65, "Cr": 1.88, "As": 2.82, "O": -1.27}, "mean_basin_volumes_Å3": {"Ca": 12.4, "Cr": 7.8, "As": 7.2, "O": 13.7}}, "ground_state": {"method": "r²SCAN+U", "program": "our DFT code", "energy_above_hull_meV_per_atom": 68, "magnetic_order": "antiferromagnetic"}, "notes_on_the_results": {"notes": ["The remaining notes are on the crystal's structure and ground state.", "The crystal's relaxation moved far from the starting structure.", "In its magnetic order, a distortion shifts atoms by up to 0.02 Å, which is averaged out in the structure that is given."]}, "run_times": {"this_property": ["Our DFT code, r²SCAN+U single point with Bader charges (64 atoms, 64 k-points, spin-polarised): 3.4 min on 16 vCPUs (AMD EPYC)."]}}